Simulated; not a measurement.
{"title": "Diffusion of Mo through Ta₂N, by Ta vacancies", "series": ["Guests in Ta₂N, on the Ta site", "Mo in conducting nitrides, on a metal's site"], "method": "Plane-wave PAW DFT in our DFT code, in a neutral periodic cell of the ideal crystal, of fixed size, at 0 K, with no zero-point energy or spin–orbit coupling. The learned potential PET-OMat-S 1.0 proposed starting structures, and gives none of the values. r²SCAN relaxed them with quicker settings: a 2×2×2 k-mesh, a smearing of 0.2 eV, coarser grids, larger cores for a host's late metals, and plane waves that fade out around 390 eV. r²SCAN's energies are single points at those structures, on a 6×6×6 mesh (interpolated from a coarser one) with that cutoff at 510 eV and a search for lower electronic and magnetic states, and are extrapolated from a smearing of 0.1 eV to none. PBEsol, RPBE and optB86b-vdW gave single points on the coarse mesh, with spin only where r²SCAN has moments and with those structures stretched to each one's own lattice, and take r²SCAN's correction for the mesh. HSE06 did likewise at r²SCAN's lattice, for r²SCAN's lowest form and highest saddle alone, though a hybrid on so coarse a mesh is unreliable in a conductor. Tantalum has 13 valence electrons.", "search": "The potential found 28 forms and tried 97 paths between them. r²SCAN then made 21 relaxations, screened the saddles that could matter by single points, and made 13 climbing-image elastic bands, from bent starts. No saddle's vibrations were calculated. The search allows one vacancy, within 5.5 Å of the guest, and at most one host atom on a wrong site, so it leaves out clusters of vacancies. This is diffusion through the perfect lattice, while in a real film grain boundaries are often much faster.", "definitions": "The migration barrier is the highest saddle of the lowest path found on which the guest can travel without end, over the defect's lowest form. The pair has to travel as a whole, so the vacancy must also get round the guest, or leave it and come back. A binding energy is positive where the two attract. The activation energies are the highest saddle over the lone guest on its site, with and without the cost of making the vacancy, and hold at low temperature while few guests are paired. But where a vacancy costs less than the binding energy, most guests on these sites are paired in equilibrium, so the one with equilibrium vacancies counts from the pair, and equals the migration barrier. Clusters aren't allowed for. A guest that prefers another sort of site has to pay that difference too. A removed host atom goes to a reservoir at either of two limits. Each is where the host meets that pure element (body-centred cubic Ta; N₂ gas) or, if that comes first, where the other element's vacancies cost nothing. Each method has its own limits, which are named as in r²SCAN. These are outer bounds, which ignore antisites, the host's other compounds and any that the guest would form. A relaxation volume is by how much the defect would swell the crystal at a fixed shape (which the bulk modulus also assumes), and directions are on the conventional cell's three axes.", "known_errors": "Against measurements, the main method's activation energies with equilibrium vacancies, taken at a pure element's chemical potential or midway between the two and not at these records' narrower limits, were 51% off on average (2.25 eV, and at worst 101% too high, for Mo in MoSi₂) for 10 cases in TiC, ZrC, NbC, NiAl, MoSi₂, TiSi₂, CoSi₂ and TiN, and 9 were too high. That misses our mark for the values. The other functionals erred alike. The cell's size and the search's limits explain a part. The rest, which wasn't tested, is probably that real samples are off stoichiometry, and diffuse by clusters of defects or along boundaries. So diffusion in a real film may be many decades faster. The barrier wasn't checked apart from the other terms. In tests, a final mesh 1.6 times as dense moved 9 barriers by 0.01 eV on average (0.4% of their size, and 0.03 eV at most), and 21 vacancies' formation energies by 0.03 eV on average (1.4% of their size, and 0.13 eV at most). Cells of twice the size moved 14 barriers by 0.09 eV on average (3.0% of their size, and 0.39 eV at most), and 12 vacancies' formation energies by 0.07 eV on average (2.3% of their size, and 0.29 eV at most). VASP in our DFT code's place moved 7 barriers by 0.01 eV on average (0.3% of their size, and 0.02 eV at most), and 4 vacancies' formation energies by 0.01 eV on average (0.3% of their size, and 0.02 eV at most). The search can miss a lower path or form. Of 53 routes that a test searched again, twice as hard and with other potentials, 4 ended with a saddle or a resting form over 0.1 eV lower, and 2 with one that much higher, by up to 23% of the barrier. Binding energies are less sure in proportion. The denser mesh moved 7 of them by 0.03 eV on average (9% of their size, and 0.06 eV at most), and the larger cells moved 10 by 0.04 eV (10%, and 0.14 eV at most).", "host": {"name": "Ta₂N", "structure": "ε-Fe₂N type, a hexagonal metal with half its octahedral holes filled", "space_group": "P-31m (162)", "r²SCAN lattice constants, Å": [5.29, 5.29, 4.931], "r²SCAN bulk modulus, GPa": 298, "supercell": "108 sites, at least 11.67 Å from their images", "formation energy, eV per atom": {"r²SCAN": -1.03, "PBEsol": -1.06, "RPBE": -0.78, "optB86b-vdW": -1.03}, "r²SCAN mean Bader charges, e": {"Ta": 0.93, "N": -1.86}, "r²SCAN chemical potentials, in eV from the pure elements'": {"Ta-rich": {"Ta": 0.0, "N": -3.09}, "N-rich": {"Ta": -1.54, "N": 0.0}}}, "values": {"migration barrier, eV": {"r²SCAN": 3.65, "PBEsol": 3.68, "RPBE": 3.46, "optB86b-vdW": 3.56, "HSE06": 3.83}, "vacancy's formation energy, eV": {"against pure Ta": {"r²SCAN": 2.55, "PBEsol": 2.77, "RPBE": 2.24, "optB86b-vdW": 2.67}, "Ta-rich": {"r²SCAN": 2.55, "PBEsol": 2.77, "RPBE": 2.24, "optB86b-vdW": 2.67}, "N-rich": {"r²SCAN": 1.0, "PBEsol": 1.18, "RPBE": 1.06, "optB86b-vdW": 1.12}}, "activation energy with equilibrium vacancies, eV": {"Ta-rich": {"r²SCAN": 5.94, "PBEsol": 6.21, "RPBE": 5.45, "optB86b-vdW": 5.99}, "N-rich": {"r²SCAN": 4.4, "PBEsol": 4.63, "RPBE": 4.28, "optB86b-vdW": 4.44}}, "binding energy of the lowest pair, eV": {"r²SCAN": 0.26, "PBEsol": 0.24, "RPBE": 0.24, "optB86b-vdW": 0.23}, "activation energy at a fixed concentration of vacancies, eV": {"r²SCAN": 3.39, "PBEsol": 3.44, "RPBE": 3.22, "optB86b-vdW": 3.32}, "r²SCAN binding energy of a pair 5.29 Å apart, partly with the quicker settings, eV": 0.04, "the path's highest hop that moves the guest": {"in which": "the guest moves 3.08 Å", "its top over the lowest pair, eV": {"r²SCAN": 3.41, "PBEsol": 3.53, "RPBE": 3.26, "optB86b-vdW": 3.37}}, "directions": "That barrier is for travel within the (0 0 1) plane or any equivalent. A vacancy that goes further than 5.5 Å from the guest wasn't tried, and might open more directions at that barrier.", "migration barrier in all three dimensions (an upper bound), eV": {"r²SCAN": 4.41, "PBEsol": 4.48, "RPBE": 4.22, "optB86b-vdW": 4.32}, "agreement": "r²SCAN, PBEsol, RPBE and optB86b-vdW put the migration barrier from 3.46 to 3.68 eV, a spread of 6% of r²SCAN's value."}, "rates": {"about": "Each is log₁₀ of a rate in s⁻¹, as ν exp(−E/kT) with that functional's energy. ν is 3.3 THz, the frequency in a sine-shaped well of the limiting hop's r²SCAN height, length and mass. That leaves out the entropy and the number of equivalent hops, which can add two or more decades, and an error of 0.1 eV is 0.75 decades at 400 °C.", "one pair's passages over the highest saddle": {"100 °C": {"r²SCAN": -36.8, "PBEsol": -37.2, "RPBE": -34.2, "optB86b-vdW": -35.5}, "400 °C": {"r²SCAN": -14.8, "PBEsol": -15.0, "RPBE": -13.4, "optB86b-vdW": -14.1}, "800 °C": {"r²SCAN": -4.6, "PBEsol": -4.8, "RPBE": -3.7, "optB86b-vdW": -4.2}}}, "the lowest form, in r²SCAN": {"form": "The guest is on a site of Ta, 0.14 Å from its centre. Empty site: Ta (3.1 Å from the guest).", "guest's nearest atoms' distances, Å": {"N": [2.11, 2.14, 2.14]}, "guest's Bader charge, e": 0.38, "guest's Bader volume, Å³": 17.3, "guest's moment, μB": 0.0, "relaxation volume, Å³": -5.7, "atoms around the guest (x y z from it, Å)": "N 1.63 0.00 1.33; N -0.96 -1.53 -1.15; N -0.96 1.53 -1.15; Ta 0.80 1.52 -2.39; Ta 0.80 -1.52 -2.39; Ta 2.54 1.51 0.10; Ta 2.54 -1.51 0.10; Ta -1.84 0.00 -2.39; Ta -0.10 3.02 0.12; Ta -0.10 -3.02 0.12; Ta 0.71 -1.52 2.54; Ta 0.71 1.52 2.54; Ta -2.69 -1.49 0.17; Ta -2.69 1.49 0.17"}, "the highest saddle, in r²SCAN": {"on a hop in which": "an atom of Ta moves 2.92 Å", "that atom's nearest atoms' distances, Å": {"N": [2.0], "Ta": [2.59]}, "guest's nearest atoms' distances, Å": {"N": [2.11, 2.15, 2.19], "Ta": [2.66]}, "guest's Bader charge, e": 0.33, "guest's Bader volume, Å³": 16.2, "guest's moment, μB": 0.0, "relaxation volume, Å³": -2.1, "atoms around the guest (x y z from it, Å)": "N 1.66 -0.05 1.29; N -0.96 1.53 -1.17; N -0.94 -1.45 -1.35; Ta -1.53 -2.13 0.43; Ta 2.55 1.47 0.09; Ta 0.85 -1.55 -2.38; Ta 0.79 1.52 -2.43; Ta 2.52 -1.59 0.06; Ta 0.77 1.47 2.50; Ta -0.10 3.01 0.11; Ta 0.73 -1.53 2.53; Ta -1.82 0.03 -2.48; Ta -2.72 1.45 0.10; Ta -1.89 -0.07 2.52"}, "path": {"about": "Energies here are r²SCAN's with the quicker settings, over form A, which is the lowest with the final ones. These hops can be repeated without end, and each round advances the guest by 2.65 Å along [0 1 0] on average.", "forms": {"A": {"energy, eV": 0.0, "form": "The guest is on a site of Ta, 0.14 Å from its centre. Empty site: Ta (3.1 Å from the guest)."}, "B": {"energy, eV": 0.14, "form": "The guest is on a site of Ta, 0.09 Å from its centre. Empty site: Ta (3.1 Å from the guest)."}, "C": {"energy, eV": 0.28, "form": "The guest is on a site of Ta, 0.05 Å from its centre. Empty site: Ta (3.0 Å from the guest)."}}, "hops": [{"from": "A", "to": "B", "in which": "an atom of Ta moves 2.84 Å", "top, eV": 3.01}, {"from": "B", "to": "C", "in which": "an atom of Ta moves 2.92 Å", "top, eV": 3.62}, {"from": "C", "to": "B", "in which": "the guest moves 3.08 Å", "top, eV": 3.35}, {"from": "B", "to": "A", "in which": "an atom of Ta moves 2.84 Å", "top, eV": 3.01}]}, "run_times": ["r²SCAN relaxation of the perfect supercell, in our DFT code (108 atoms): 62 s on 16 vCPUs (AMD EPYC).", "r²SCAN single points at the full cutoff, on the fine mesh with a search for lower electronic states, and on the coarse mesh, in our DFT code, 10 runs (107 to 108 atoms): 331 to 739 s each on 32 vCPUs (AMD EPYC, Intel Xeon).", "single points in PBEsol, RPBE, optB86b-vdW, in our DFT code, 4 runs (107 to 108 atoms): 112 to 3,583 s each on 8 vCPUs (AMD EPYC).", "relaxations of a reference crystal or molecule in each functional, in our DFT code, 8 runs (1 to 9 atoms): 5 to 60 s each on 8 vCPUs (AMD EPYC).", "a search for forms and paths with the learned potential PET-OMat-S 1.0, which only proposes structures (107 atoms): 677 s on 8 vCPUs (AMD EPYC).", "a stretch of the search for the lowest path, which is many r²SCAN relaxations and elastic bands, in our DFT code, 7 runs (107 atoms): 1,995 to 4,042 s each on 16 vCPUs (AMD EPYC, Intel Xeon).", "single points in HSE06, in our DFT code (107 atoms): 48 s on one H200.", "a search for single sites' forms with the learned potential PET-OMat-S 1.0, which only proposes structures, 2 runs (107 to 108 atoms): 66 to 506 s each on 4 vCPUs (AMD EPYC).", "r²SCAN relaxations of one site, in our DFT code, 2 runs (107 to 108 atoms): 264 to 331 s each on 8 vCPUs (AMD EPYC)."]}